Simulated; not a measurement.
{"formula": "C10H24Br6Ga2P2", "space_group": "P-1", "property": "spin–orbit splittings at the band edges", "method": {"name": "r²SCAN with spin–orbit coupling", "program": "dft", "known_error": "In our tests on 11 semiconductors with no atom heavier than tellurium, r²SCAN's split-off energies were typically 5% under the measured ones (in Carrier and Wei, arXiv:cond-mat/0403409), while its gaps are usually too narrow, and its spin splittings have had only one test against measurement (Sakano et al., arXiv:1205.3005)."}, "notes": ["The bands, and so the gap, were made self-consistent with spin–orbit coupling, with no atom moved.", "The crystal has an inversion, which with time reversal keeps every level twofold, so no band's spins are split.", "Coordinates of k are in the reciprocal axes of the conventional cell.", "The remaining notes are on the crystal's structure and ground state.", "In a crystal of molecules, the gap in r²SCAN+rVV10 was typically 35 to 45% narrower than by G₀W₀ in our tests."], "values": {"r²SCAN_gap_without_the_coupling_eV": 4.61, "r²SCAN_gap_with_the_coupling_eV": 4.55, "valence_top_at": "zone-boundary point k = (0, 0.5, 0)", "conduction_bottom_at": "zone-boundary point k = (0, 0.5, 0)", "valence_spin_splitting_meV": 0, "valence_spin_splitting_coefficient_α_eV_Å": 0, "conduction_spin_splitting_meV": 0, "conduction_spin_splitting_coefficient_α_eV_Å": 0}, "structure": {"cell": {"a": 7.219, "b": 7.414, "c": 10.694, "alpha": 85.33, "beta": 88.46, "gamma": 80.19}, "sites": [["Ga", "2i", 0.1707, 0.2834, 0.2641], ["C", "2i", 0.0504, 0.0601, 0.8284], ["C", "2i", 0.0519, 0.0209, 0.5573], ["C", "2i", 0.2153, 0.9075, 0.8631], ["C", "2i", 0.2933, 0.8105, 0.3214], ["C", "2i", 0.4102, 0.7751, 0.2022], ["P", "2i", 0.0893, 0.9891, 0.2991], ["H", "2i", 0.0469, 0.9161, 0.0923], ["H", "2i", 0.0883, 0.159, 0.546], ["H", "2i", 0.097, 0.1909, 0.8014], ["H", "2i", 0.1819, 0.9226, 0.5733], ["H", "2i", 0.1685, 0.7794, 0.8969], ["H", "2i", 0.2443, 0.6863, 0.362], ["H", "2i", 0.2954, 0.9499, 0.9375], ["H", "2i", 0.3113, 0.878, 0.7841], ["H", "2i", 0.3347, 0.7162, 0.133], ["H", "2i", 0.3776, 0.8553, 0.3926], ["H", "2i", 0.4521, 0.9008, 0.1587], ["H", "2i", 0.4625, 0.3233, 0.7749], ["Br", "2i", 0.0974, 0.5229, 0.6685], ["Br", "2i", 0.2512, 0.3402, 0.0547], ["Br", "2i", 0.4215, 0.2941, 0.3958]], "relaxed_in": "r²SCAN+rVV10", "starting_structure": "a measured one from the Crystallography Open Database"}, "ground_state": {"method": "r²SCAN+rVV10", "program": "dft", "energy_above_hull_meV_per_atom": 3, "magnetic_order": "none"}, "notes_on_the_results": {"notes": ["Without the coupling, neither edge is a threefold level that lies clear of the other bands, so no split-off energy is given."]}, "run_times": {"this_property": ["r²SCAN single point, 2 runs (44 atoms): 7 s (18 k-points) and 13 s (75 k-points) on 16 vCPUs (AMD EPYC).", "r²SCAN single point with band energies, 3 runs (44 atoms, 18 k-points): from 12 s (bands at 15 k-points) to 23 s (bands at 89 k-points) on 16 vCPUs (AMD EPYC), summing to 48 s.", "r²SCAN+SOC single point with band energies (44 atoms, 18 k-points, with a search for the band edges over many further k-points): 16 s on 16 vCPUs (AMD EPYC).", "Together these used 22 vCPU-minutes."]}}